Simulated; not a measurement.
{"formula": "ScMgNiIr", "space_group": "F-43m", "property": "Bader charges", "method": {"name": "r²SCAN, with Bader's analysis of the density", "program": "our DFT code", "known_error": "In our tests on over 100 crystals, our DFT code's and VASP's mean charges of an element differed by 0.01 e in the median, and by about 0.3 e at most, in perchlorates, where our DFT code's match a calculation with all the electrons."}, "notes": ["A Bader charge is not an oxidation state: in a salt it's usually smaller, and in an alloy it also counts how the atoms share the space.", "Our own script averages the atoms' charges, and gives any maximum of the density on a bond between two like atoms of a non-metal or metalloid to those atoms.", "Electrons between the atoms, as in an electride, count as an atom's unless the density has a maximum there.", "The values leave out spin–orbit coupling."], "caution": "The crystal's structure or ground state is in some doubt; see the notes after the results.", "values": {"mean_charges_e": {"Sc": 1.57, "Mg": 1.59, "Ni": -0.84, "Ir": -2.32}, "mean_basin_volumes_Å3": {"Sc": 9.8, "Mg": 5.2, "Ni": 17.7, "Ir": 28.3}}, "structure": {"cell": {"a": 6.249}, "sites": [["Sc", "4a", 0, 0, 0], ["Mg", "4b", 0.5, 0.5, 0.5], ["Ni", "4c", 0.25, 0.25, 0.25], ["Ir", "4d", 0.75, 0.75, 0.75]], "relaxed_in": "r²SCAN", "starting_structure": "a calculated one from the Alexandria database"}, "ground_state": {"method": "r²SCAN", "program": "our DFT code", "energy_above_hull_meV_per_atom": 67, "magnetic_order": "ferromagnetic", "kind_of_order_is_decided_in_this_method": false}, "notes_on_the_results": {"notes": ["The remaining notes are on the crystal's structure and ground state.", "The magnetic order is undecided, since the lowest states are too close to rank with confidence. DFT often gives a metal weak moments that the real one lacks, so this one's may not be real."]}, "run_times": {"this_property": ["Our DFT code, r²SCAN single point with Bader charges (4 atoms, 3,456 k-points, spin-polarised): 90 s on 4 vCPUs (Intel Xeon)."]}}